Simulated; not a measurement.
{"material": "NiB on AlN(000-1)", "family": "contacts to nitride semiconductors", "design": {"semiconductor": "AlN", "face": "(000-1)", "contact": "NiB"}, "name": "NiB on AlN(000-1)", "semiconductor": "AlN", "semiconductor_face": "(000-1)", "contact": "NiB", "contact_structure": "relaxed from COD 9008947", "contact_space_group": "Cmcm", "spin": "none, so any magnetic order is left out", "terminating_element": null, "segregated_element": null, "method": "Periodic cells of alternating semiconductor and contact, each with two interfaces and its own orientation of the contact, which takes the strain. The learned potential PET-MAD chose each cell's endings and arrangement. Our DFT code then relaxed all but the semiconductor's middle in r²SCAN (PAW, 480 eV). A barrier joins r²SCAN's Fermi level to the bulk's HSE06 band edges through the electrostatic potential in that middle, with spin–orbit coupling in the valence edge. It is the named face's, and the interface energy is the mean of that face's and the opposite one's. The interface energy is against the bulk semiconductor and the strained contact, whose strain energy is the learned potential's, at the chemical potentials given, which are in the middle of any range that is left free, and against the pure element for any added atoms. That with no reservoir has each cell at the potentials that favour it least, of those that the two crystals allow. A relaxation has settled once its forces are under 0.12 eV/Å and the next step promises under 0.03 eV, or once they are under 0.35 eV/Å and two steps have gained under 0.03 eV.", "check_against_measurements": {"summary": "This method failed its comparison with measurements on such contacts. Against published electron barriers of 13 contacts on GaN and AlN, it was 1.16 eV off (root mean square), though studies of n-type and p-type layers differ by more than that among themselves. Within one study, the difference between two contacts was 1.00 eV off, which is worse than the 0.42 eV of predicting none. AlGaN₂, BN, most compounds and interface energies are unchecked. That comparison came before the search was made to favour stoichiometric faces, and a rerun of most of its cases was still worse than predicting none. The calculated gaps of GaN and AlN are 3.15 and 5.61 eV, against a measured 3.43 (Liu et al., MRS Proceedings) and 6.02 (Physical Review B 82, 075208, 2010). So these values are this method's, and aren't known to be a real contact's.", "properties": {}}, "notes": ["on this polar face the barrier is rough, as the potential's slope in the semiconductor's middle is followed in a straight line to the face", "every interface is clean and at 0 K; the search lets the outer 3 to 4 Å of each crystal mix, which for a reactive metal can take up most or all of the contact, as that may be only 11 Å thick", "the search is short and can miss the lowest arrangement, and the barriers have no image lowering or band bending", "the k-mesh is shifted to leave out the zone's centre, so states at a band's very edge aren't sampled; a negative barrier means that the Fermi level lies in the band, and its size is rough", "VASP supplied the band edges' small steps from the k-mesh to the true extrema, and the spin–orbit shift", "in choosing the cells, any more or less N than a stoichiometric face has was priced at whichever end of the semiconductor's range of chemical potentials favours it least", "the search could add or remove outer atoms, so the element that meets the contact needn't be the one that usually ends this face"], "electron_barrier_eV": 2.16, "hole_barrier_eV": 3.45, "hse06_band_gap_eV": 5.61, "interface_energy_J_per_m2": 1.93, "interface_energy_with_no_reservoir_J_per_m2": 2.02, "values_are": "means over the cells", "cells_without_a_result": 0, "barrier_standard_error_eV": 0.23, "barrier_standard_error_is": "from these cells' scatter", "chemical_potentials_against_the_elements_eV": {"Al": -1.63, "N": -1.63, "Ni": -0.25, "B": -0.25}, "cells": [{"contact_face": "(021)", "contact_strains_percent": [1.1, -3.7], "area_angstrom2": 66.8, "formula": "Al72B56N72Ni60", "electron_barrier_eV": 1.93, "hole_barrier_eV": 3.67, "interface_energy_J_per_m2": 1.71, "rough_electron_barrier_at_the_opposite_face_eV": 3.16, "k_mesh": [4, 4, 1], "largest_force_eV_per_angstrom": 0.092, "relaxation_settled": true, "thickest_mixed_layer_angstrom": 0.0, "contact_atoms": 116, "contact_atoms_over_3.6_angstrom_from_the_semiconductors": 79, "structure_from_the_learned_potential": {"lattice_angstrom": [[-3.106, 5.38, 0.0], [-7.765, -8.069, 0.0], [-4.111, -1.563, 36.783]], "species": ["Ni", "Ni", "Ni", "Ni", "Ni", "Ni", "Ni", "Ni", "Ni", "Ni", "B", "B", "B", "B", "B", "B", "B", "B", "B", "B", "Ni", "Ni", "Ni", "Ni", "Ni", "Ni", "Ni", "Ni", "Ni", "Ni", "Al", "Al", "Al", "Al", "Al", "Al", "Al", "Al", "N", "N", "N", "N", "N", "N", "N", "N", "Al", "Al", "Al", "Al", "Al", "Al", "Al", "Al", "N", "N", "N", "N", "N", "N", "N", "N", "Al", "Al", "Al", "Al", "Al", "Al", "Al", "Al", "N", "N", "N", "N", "N", "N", "N", "N", "Al", "Al", "Al", "Al", "Al", "Al", "Al", "Al", "N", "N", "N", "N", "N", "N", "N", "N", "Al", "Al", "Al", "Al", "Al", "Al", "Al", "Al", "N", "N", "N", "N", "N", "N", "N", "N", "Al", "Al", "Al", "Al", "Al", "Al", "Al", "Al", "N", "N", "N", "N", "N", "N", "N", "N", "Al", "Al", "Al", "Al", "Al", "Al", "Al", "Al", "N", "N", "N", "N", "N", "N", "N", "N", "Al", "Al", "Al", "Al", "Al", "Al", "Al", "Al", "N", "N", "N", "N", "N", "N", "N", "N", "Al", "Al", "Al", "Al", "Al", "Al", "Al", "Al", "N", "N", "N", "N", "N", "N", "N", "N", "B", "B", "B", "B", "B", "B", "Ni", "Ni", "Ni", "Ni", "Ni", "Ni", "Ni", "Ni", "Ni", "Ni", "B", "B", "B", "B", "B", "B", "B", "B", "B", "B", "Ni", "Ni", "Ni", "Ni", "Ni", "Ni", "Ni", "Ni", "Ni", "Ni", "B", "B", "B", "B", "B", "B", "B", "B", "B", "B", "Ni", "Ni", "Ni", "Ni", "Ni", "Ni", "Ni", "Ni", "Ni", "Ni", "B", "B", "B", "B", "B", "B", "B", "B", "B", "B", "Ni", "Ni", "Ni", "Ni", "Ni", "Ni", "Ni", "Ni", "Ni", "Ni", "B", "B", "B", "B", "B", "B", "B", "B", "B", "B"], "cartesian_positions_angstrom": [[-3.376, 1.287, -14.854], [-2.447, 3.987, -14.855], [-4.316, -1.414, -14.803], [-9.288, -1.39, -14.808], [-5.253, -4.088, -14.764], [-5.865, 0.554, -14.676], [-4.938, 3.243, -14.689], [-6.806, -2.125, -14.67], [-7.738, -4.816, -14.67], [-0.904, 0.557, -14.677], [-1.73, 2.272, -13.82], [-2.663, -0.433, -13.799], [-8.569, -3.1, -13.79], [-7.635, -0.414, -13.746], [-3.601, -3.13, -13.741], [-3.401, 2.762, -13.2], [-4.31, 0.066, -13.143], [-10.249, -2.611, -13.139], [-6.183, -5.295, -13.058], [-5.218, -2.617, -13.038], [-5.047, 1.807, -12.646], [-5.982, -0.875, -12.633], [-6.93, -3.558, -12.616], [-1.034, -0.904, -12.625], [-7.873, -6.262, -12.603], [-9.488, -4.341, -12.491], [-2.641, 1.047, -12.476], [-8.54, -1.654, -12.419], [-3.535, -1.629, -12.375], [-4.472, -4.346, -12.317], [-6.252, -5.386, -10.349], [-3.112, 5.367, -10.339], [-4.661, 2.699, -10.32], [-6.204, 0.007, -10.293], [-4.693, -2.654, -10.264], [-7.742, -2.713, -10.263], [-9.282, -5.41, -10.247], [-3.093, 0.017, -10.218], [-4.683, -4.474, -9.733], [-9.322, -1.802, -9.707], [-3.101, 3.572, -9.693], [-4.663, 0.906, -9.67], [-3.115, -1.79, -9.674], [-6.216, -1.778, -9.651], [-7.746, -4.493, -9.637], [-1.528, 0.879, -9.628], [-9.319, -1.795, -7.765], [-4.668, -4.483, -7.766], [-3.103, 3.587, -7.762], [-4.662, 0.907, -7.749], [-6.217, -1.786, -7.739], [-3.107, -1.792, -7.738], [-7.758, -4.487, -7.734], [-1.541, 0.893, -7.723], [-6.219, 0.011, -7.185], [-4.662, -2.694, -7.185], [-4.657, 2.697, -7.177], [-7.767, -2.688, -7.178], [-3.11, 0.001, -7.176], [-6.204, -5.386, -7.179], [-10.86, -2.695, -7.171], [-1.553, 2.69, -7.171], [-7.766, -2.688, -5.267], [-6.214, 0.005, -5.268], [-4.656, 2.693, -5.265], [-6.208, -5.382, -5.266], [-4.659, -2.692, -5.267], [-3.108, 0.0, -5.263], [-9.318, -5.378, -5.263], [0.006, -0.002, -5.263], [-9.316, -1.793, -4.682], [-4.66, -4.482, -4.684], [-3.108, -1.794, -4.688], [-7.763, -4.483, -4.688], [-6.212, -1.791, -4.69], [-4.66, 0.898, -4.687], [-3.106, 3.586, -4.681], [-1.552, 0.895, -4.687], [-9.318, -1.793, -2.781], [-4.659, -4.483, -2.781], [-3.106, -1.793, -2.781], [-7.765, -4.483, -2.781], [-6.212, -1.793, -2.781], [-4.659, 0.897, -2.781], [-3.106, 3.586, -2.781], [-1.553, 0.897, -2.781], [-7.765, -2.69, -2.193], [-6.212, 0.0, -2.193], [-4.659, 2.69, -2.193], [-6.212, -5.38, -2.193], [-4.659, -2.69, -2.193], [-3.106, 0.0, -2.193], [-9.318, -5.38, -2.193], [0.0, 0.0, -2.193], [-7.765, -2.69, -0.294], [-6.212, 0.0, -0.294], [-4.659, 2.69, -0.294], [-6.212, -5.38, -0.294], [-4.659, -2.69, -0.294], [-3.106, 0.0, -0.294], [-9.318, -5.38, -0.294], [0.0, 0.0, -0.294], [-9.318, -1.793, 0.294], [-4.659, -4.483, 0.294], [-3.106, -1.793, 0.294], [-7.765, -4.483, 0.294], [-6.212, -1.793, 0.294], [-4.659, 0.897, 0.294], [-3.106, 3.586, 0.294], [-1.553, 0.897, 0.294], [-9.318, -1.793, 2.193], [-4.659, -4.483, 2.193], [-3.106, -1.793, 2.193], [-7.765, -4.483, 2.193], [-6.212, -1.793, 2.193], [-4.659, 0.897, 2.193], [-3.106, 3.586, 2.193], [-1.553, 0.897, 2.193], [-7.765, -2.69, 2.781], [-6.212, 0.0, 2.781], [-4.659, 2.69, 2.781], [-6.212, -5.38, 2.781], [-4.659, -2.69, 2.781], [-3.106, 0.0, 2.781], [-9.318, -5.38, 2.781], [0.0, 0.0, 2.781], [-7.764, -2.692, 4.668], [-6.204, 0.005, 4.668], [-4.656, 2.691, 4.677], [-6.21, -5.38, 4.66], [-4.653, -2.685, 4.667], [-3.104, 0.001, 4.679], [-9.325, -5.384, 4.676], [-0.005, -0.005, 4.668], [-9.326, -1.794, 5.27], [-4.658, -4.482, 5.272], [-3.102, -1.792, 5.292], [-7.766, -4.493, 5.268], [-6.209, -1.79, 5.27], [-4.655, 0.9, 5.298], [-3.11, 3.589, 5.306], [-1.549, 0.891, 5.298], [-9.336, -1.798, 7.138], [-7.773, -4.51, 7.137], [-4.649, -4.479, 7.142], [-6.21, -1.78, 7.142], [-3.089, -1.789, 7.178], [-1.543, 0.888, 7.187], [-4.653, 0.911, 7.192], [-3.123, 3.588, 7.206], [-7.776, -2.706, 7.699], [-4.66, -2.684, 7.774], [-6.197, -5.383, 7.776], [-1.56, 2.683, 7.786], [-6.218, 0.004, 7.788], [-3.096, 0.0, 7.805], [-4.672, 2.692, 7.85], [-10.852, -2.682, 7.859], [-7.806, -2.729, 9.522], [-4.658, -2.661, 9.627], [-6.16, -5.387, 9.635], [-1.641, 2.689, 9.663], [-6.159, 0.049, 9.673], [-3.137, 0.038, 9.688], [-3.082, 5.325, 9.775], [-4.633, 2.654, 9.792], [-6.287, -1.824, 10.116], [-7.774, -4.523, 10.126], [-1.542, 0.907, 10.283], [-4.63, -4.426, 10.28], [-9.218, -1.77, 10.318], [-3.142, -1.763, 10.304], [-4.654, 0.86, 10.326], [-3.114, 3.564, 10.351], [-6.612, -1.881, 11.513], [-7.736, -4.572, 11.545], [-1.452, 0.969, 11.731], [-8.736, -1.667, 11.766], [-4.565, -4.364, 11.762], [-3.265, -1.608, 11.752], [-4.415, 0.208, 12.488], [-3.307, 3.151, 12.505], [-6.262, -5.145, 12.804], [-5.279, -2.44, 12.816], [-10.496, -2.298, 12.872], [-7.724, -3.122, 12.881], [-6.992, -0.582, 12.927], [-6.034, 2.161, 12.929], [-8.705, -5.627, 12.971], [-1.991, -0.49, 12.975], [-2.7, 1.336, 13.246], [-3.653, -1.43, 13.496], [-4.58, -4.175, 13.564], [-8.735, -1.52, 13.621], [-9.559, -3.984, 13.588], [-4.304, 1.8, 13.932], [-5.265, -0.885, 14.127], [-3.479, 4.416, 14.136], [-6.193, -3.634, 14.256], [-7.196, -6.283, 14.282], [-6.13, 0.773, 14.98], [-2.1, -1.918, 14.983], [-1.179, 0.81, 15.024], [-7.086, -1.923, 15.048], [-8.005, -4.525, 15.068], [-3.638, 0.102, 15.053], [-2.724, 2.746, 15.071], [-4.58, -2.624, 15.189], [-9.594, -2.63, 15.246], [-5.52, -5.346, 15.196], [-3.593, 4.451, 15.959], [-7.328, -6.268, 16.039], [-4.484, 1.779, 15.873], [-6.36, -3.597, 16.027], [-5.416, -0.893, 15.944], [-2.122, -0.392, 16.479], [-8.974, -5.767, 16.517], [-3.017, -3.089, 16.483], [-8.017, -3.072, 16.556], [-7.06, -0.393, 16.512], [-9.823, -4.058, 17.32], [-8.871, -1.345, 17.342], [-2.967, 1.338, 17.258], [-4.813, -4.047, 17.31], [-3.874, -1.339, 17.27], [-5.438, 0.606, 17.475], [-4.528, 3.285, 17.484], [-6.369, -2.084, 17.505], [-0.503, 0.592, 17.515], [-7.336, -4.78, 17.539], [-2.281, -0.355, 18.29], [-9.131, -5.75, 18.317], [-3.2, -3.044, 18.284], [-8.191, -3.049, 18.331], [-7.238, -0.358, 18.307], [-3.908, 0.156, 18.814], [-2.993, 2.834, 18.832], [-4.83, -2.534, 18.822], [-9.824, -2.543, 18.848], [-5.773, -5.226, 18.84], [-3.846, 4.571, 19.637], [-7.582, -6.196, 19.651], [-4.766, 1.886, 19.622], [-6.64, -3.501, 19.641], [-5.694, -0.806, 19.623], [-4.149, -4.233, 19.816], [-3.219, -1.538, 19.819], [-8.198, -1.55, 19.838], [-2.301, 1.145, 19.844], [-9.138, -4.246, 19.852], [-4.071, 0.185, 20.623], [-3.146, 2.872, 20.64], [-5.007, -2.505, 20.616], [-9.987, -2.513, 20.643], [-5.949, -5.2, 20.628], [-5.714, 0.698, 21.15], [-4.79, 3.397, 21.17], [-6.655, -2.002, 21.162], [-0.764, 0.704, 21.197], [-7.598, -4.692, 21.194]]}, "structure_relaxed_in_r2scan": {"lattice_angstrom": [[-3.106, 5.38, 0.0], [-7.765, -8.069, 0.0], [-4.108, -1.601, 36.742]], "species": ["Ni", "Ni", "Ni", "Ni", "Ni", "Ni", "Ni", "Ni", "Ni", "Ni", "B", "B", "B", "B", "B", "B", "B", "B", "B", "B", "Ni", "Ni", "Ni", "Ni", "Ni", "Ni", "Ni", "Ni", "Ni", "Ni", "Al", "Al", "Al", "Al", "Al", "Al", "Al", "Al", "N", "N", "N", "N", "N", "N", "N", "N", "Al", "Al", "Al", "Al", "Al", "Al", "Al", "Al", "N", "N", "N", "N", "N", "N", "N", "N", "Al", "Al", "Al", "Al", "Al", "Al", "Al", "Al", "N", "N", "N", "N", "N", "N", "N", "N", "Al", "Al", "Al", "Al", "Al", "Al", "Al", "Al", "N", "N", "N", "N", "N", "N", "N", "N", "Al", "Al", "Al", "Al", "Al", "Al", "Al", "Al", "N", "N", "N", "N", "N", "N", "N", "N", "Al", "Al", "Al", "Al", "Al", "Al", "Al", "Al", "N", "N", "N", "N", "N", "N", "N", "N", "Al", "Al", "Al", "Al", "Al", "Al", "Al", "Al", "N", "N", "N", "N", "N", "N", "N", "N", "Al", "Al", "Al", "Al", "Al", "Al", "Al", "Al", "N", "N", "N", "N", "N", "N", "N", "N", "Al", "Al", "Al", "Al", "Al", "Al", "Al", "Al", "N", "N", "N", "N", "N", "N", "N", "N", "B", "B", "B", "B", "B", "B", "Ni", "Ni", "Ni", "Ni", "Ni", "Ni", "Ni", "Ni", "Ni", "Ni", "B", "B", "B", "B", "B", "B", "B", "B", "B", "B", "Ni", "Ni", "Ni", "Ni", "Ni", "Ni", "Ni", "Ni", "Ni", "Ni", "B", "B", "B", "B", "B", "B", "B", "B", "B", "B", "Ni", "Ni", "Ni", "Ni", "Ni", "Ni", "Ni", "Ni", "Ni", "Ni", "B", "B", "B", "B", "B", "B", "B", "B", "B", "B", "Ni", "Ni", "Ni", "Ni", "Ni", "Ni", "Ni", "Ni", "Ni", "Ni", "B", "B", "B", "B", "B", "B", "B", "B", "B", "B"], "cartesian_positions_angstrom": [[-3.388, 1.301, -14.811], [-2.455, 3.993, -14.813], [-4.327, -1.393, -14.759], [-9.295, -1.379, -14.778], [-5.259, -4.067, -14.734], [-5.872, 0.572, -14.668], [-4.935, 3.255, -14.689], [-6.812, -2.107, -14.657], [-7.745, -4.81, -14.645], [-0.905, 0.56, -14.664], [-1.699, 2.268, -13.801], [-2.632, -0.43, -13.799], [-8.546, -3.093, -13.786], [-7.626, -0.404, -13.753], [-3.576, -3.112, -13.75], [-3.381, 2.761, -13.173], [-4.296, 0.08, -13.13], [-10.233, -2.61, -13.096], [-6.177, -5.284, -12.99], [-5.198, -2.594, -12.993], [-5.028, 1.819, -12.654], [-5.961, -0.853, -12.637], [-6.895, -3.527, -12.624], [-1.001, -0.905, -12.641], [-7.842, -6.266, -12.605], [-9.458, -4.342, -12.485], [-2.625, 1.047, -12.472], [-8.53, -1.65, -12.429], [-3.523, -1.606, -12.385], [-4.47, -4.33, -12.347], [-6.243, -5.394, -10.373], [-3.112, 5.36, -10.378], [-4.666, 2.697, -10.336], [-6.202, 0.004, -10.299], [-4.695, -2.666, -10.284], [-7.742, -2.715, -10.282], [-9.296, -5.408, -10.258], [-3.11, 0.012, -10.236], [-4.68, -4.483, -9.706], [-9.323, -1.81, -9.7], [-3.108, 3.572, -9.68], [-4.67, 0.905, -9.652], [-3.119, -1.795, -9.662], [-6.22, -1.786, -9.641], [-7.749, -4.5, -9.648], [-1.535, 0.876, -9.644], [-9.319, -1.798, -7.789], [-4.667, -4.486, -7.783], [-3.108, 3.587, -7.779], [-4.666, 0.906, -7.761], [-6.216, -1.789, -7.754], [-3.11, -1.795, -7.757], [-7.757, -4.489, -7.758], [-1.545, 0.89, -7.751], [-6.219, 0.007, -7.17], [-4.662, -2.696, -7.172], [-4.66, 2.697, -7.166], [-7.768, -2.692, -7.171], [-3.11, 0.001, -7.169], [-6.206, -5.388, -7.173], [-10.863, -2.694, -7.168], [-1.554, 2.689, -7.171], [-7.768, -2.691, -5.275], [-6.216, 0.003, -5.274], [-4.659, 2.693, -5.272], [-6.21, -5.384, -5.276], [-4.661, -2.693, -5.273], [-3.108, 0.0, -5.272], [-9.319, -5.38, -5.275], [0.004, -0.002, -5.274], [-9.318, -1.795, -4.674], [-4.662, -4.484, -4.674], [-3.109, -1.794, -4.677], [-7.764, -4.485, -4.679], [-6.214, -1.793, -4.679], [-4.661, 0.898, -4.677], [-3.106, 3.586, -4.674], [-1.553, 0.895, -4.679], [-9.318, -1.793, -2.781], [-4.659, -4.483, -2.781], [-3.106, -1.793, -2.781], [-7.765, -4.483, -2.781], [-6.212, -1.793, -2.781], [-4.659, 0.897, -2.781], [-3.106, 3.586, -2.781], [-1.553, 0.897, -2.781], [-7.765, -2.69, -2.193], [-6.212, 0.0, -2.193], [-4.659, 2.69, -2.193], [-6.212, -5.38, -2.193], [-4.659, -2.69, -2.193], [-3.106, 0.0, -2.193], [-9.318, -5.38, -2.193], [0.0, 0.0, -2.193], [-7.765, -2.69, -0.294], [-6.212, 0.0, -0.294], [-4.659, 2.69, -0.294], [-6.212, -5.38, -0.294], [-4.659, -2.69, -0.294], [-3.106, 0.0, -0.294], [-9.318, -5.38, -0.294], [0.0, 0.0, -0.294], [-9.318, -1.793, 0.294], [-4.659, -4.483, 0.294], [-3.106, -1.793, 0.294], [-7.765, -4.483, 0.294], [-6.212, -1.793, 0.294], [-4.659, 0.897, 0.294], [-3.106, 3.586, 0.294], [-1.553, 0.897, 0.294], [-9.318, -1.793, 2.193], [-4.659, -4.483, 2.193], [-3.106, -1.793, 2.193], [-7.765, -4.483, 2.193], [-6.212, -1.793, 2.193], [-4.659, 0.897, 2.193], [-3.106, 3.586, 2.193], [-1.553, 0.897, 2.193], [-7.765, -2.69, 2.781], [-6.212, 0.0, 2.781], [-4.659, 2.69, 2.781], [-6.212, -5.38, 2.781], [-4.659, -2.69, 2.781], [-3.106, 0.0, 2.781], [-9.318, -5.38, 2.781], [0.0, 0.0, 2.781], [-7.767, -2.692, 4.677], [-6.206, 0.006, 4.675], [-4.656, 2.691, 4.685], [-6.212, -5.381, 4.666], [-4.656, -2.685, 4.673], [-3.105, 0.001, 4.685], [-9.326, -5.384, 4.685], [-0.005, -0.007, 4.676], [-9.326, -1.793, 5.263], [-4.661, -4.48, 5.263], [-3.105, -1.793, 5.279], [-7.765, -4.493, 5.26], [-6.212, -1.789, 5.261], [-4.656, 0.9, 5.288], [-3.11, 3.589, 5.301], [-1.549, 0.89, 5.286], [-9.336, -1.796, 7.148], [-7.772, -4.512, 7.145], [-4.651, -4.475, 7.149], [-6.214, -1.779, 7.148], [-3.092, -1.789, 7.177], [-1.54, 0.884, 7.19], [-4.653, 0.91, 7.198], [-3.122, 3.588, 7.221], [-7.777, -2.707, 7.684], [-4.663, -2.679, 7.752], [-6.194, -5.38, 7.762], [-1.556, 2.678, 7.764], [-6.22, 0.008, 7.762], [-3.094, -0.0, 7.782], [-4.678, 2.69, 7.821], [-10.851, -2.679, 7.837], [-7.81, -2.727, 9.526], [-4.666, -2.649, 9.627], [-6.165, -5.384, 9.648], [-1.637, 2.68, 9.661], [-6.167, 0.047, 9.669], [-3.128, 0.036, 9.686], [-3.087, 5.325, 9.789], [-4.644, 2.649, 9.785], [-6.294, -1.812, 10.086], [-7.78, -4.52, 10.108], [-1.545, 0.905, 10.27], [-4.629, -4.413, 10.246], [-9.23, -1.773, 10.286], [-3.145, -1.76, 10.277], [-4.65, 0.853, 10.283], [-3.122, 3.55, 10.288], [-6.622, -1.864, 11.495], [-7.723, -4.558, 11.535], [-1.479, 0.96, 11.741], [-8.734, -1.68, 11.735], [-4.568, -4.354, 11.736], [-3.286, -1.606, 11.738], [-4.402, 0.179, 12.43], [-3.269, 3.205, 12.458], [-6.24, -5.149, 12.745], [-5.246, -2.411, 12.75], [-10.549, -2.3, 12.843], [-7.69, -3.122, 12.836], [-6.945, -0.519, 12.887], [-6.028, 2.17, 12.908], [-8.686, -5.61, 12.937], [-1.998, -0.512, 12.941], [-2.684, 1.354, 13.202], [-3.655, -1.42, 13.526], [-4.594, -4.146, 13.568], [-8.738, -1.527, 13.573], [-9.556, -3.972, 13.559], [-4.286, 1.825, 13.889], [-5.272, -0.859, 14.096], [-3.486, 4.405, 14.114], [-6.196, -3.614, 14.215], [-7.188, -6.268, 14.242], [-6.153, 0.788, 14.96], [-2.11, -1.905, 14.954], [-1.18, 0.831, 14.982], [-7.104, -1.905, 14.992], [-8.018, -4.51, 15.032], [-3.624, 0.122, 15.023], [-2.719, 2.749, 15.054], [-4.569, -2.602, 15.137], [-9.592, -2.622, 15.205], [-5.523, -5.326, 15.149], [-3.604, 4.462, 15.916], [-7.328, -6.251, 15.996], [-4.491, 1.788, 15.834], [-6.373, -3.58, 15.988], [-5.428, -0.881, 15.909], [-2.118, -0.389, 16.455], [-8.972, -5.766, 16.486], [-3.018, -3.089, 16.456], [-8.019, -3.066, 16.526], [-7.072, -0.396, 16.48], [-9.833, -4.054, 17.275], [-8.884, -1.343, 17.288], [-2.976, 1.339, 17.239], [-4.829, -4.04, 17.26], [-3.887, -1.342, 17.225], [-5.44, 0.601, 17.445], [-4.527, 3.283, 17.461], [-6.367, -2.083, 17.479], [-0.492, 0.592, 17.479], [-7.331, -4.781, 17.514], [-2.287, -0.36, 18.262], [-9.132, -5.748, 18.287], [-3.203, -3.047, 18.256], [-8.194, -3.05, 18.299], [-7.246, -0.359, 18.274], [-3.911, 0.14, 18.791], [-2.993, 2.826, 18.807], [-4.83, -2.548, 18.79], [-9.821, -2.554, 18.818], [-5.773, -5.242, 18.807], [-3.854, 4.558, 19.586], [-7.587, -6.209, 19.601], [-4.779, 1.871, 19.583], [-6.642, -3.51, 19.596], [-5.701, -0.816, 19.579], [-4.151, -4.252, 19.807], [-3.22, -1.559, 19.814], [-8.195, -1.567, 19.829], [-2.295, 1.131, 19.825], [-9.131, -4.257, 19.84], [-4.073, 0.167, 20.599], [-3.148, 2.857, 20.616], [-5.008, -2.523, 20.586], [-9.992, -2.529, 20.613], [-5.955, -5.22, 20.596], [-5.71, 0.669, 21.125], [-4.781, 3.369, 21.144], [-6.65, -2.027, 21.13], [-0.756, 0.682, 21.168], [-7.59, -4.716, 21.166]]}}, {"contact_face": "(001)", "contact_strains_percent": [1.5, -0.7], "area_angstrom2": 75.2, "formula": "Al81B67N81Ni70", "electron_barrier_eV": 2.39, "hole_barrier_eV": 3.22, "interface_energy_J_per_m2": 2.14, "rough_electron_barrier_at_the_opposite_face_eV": 3.11, "k_mesh": [4, 4, 1], "largest_force_eV_per_angstrom": 0.037, "relaxation_settled": true, "thickest_mixed_layer_angstrom": 0.0, "contact_atoms": 137, "contact_atoms_over_3.6_angstrom_from_the_semiconductors": 98, "structure_from_the_learned_potential": {"lattice_angstrom": [[6.212, 5.38, 0.0], [-4.659, 8.069, 0.0], [2.049, -2.588, 37.653]], "species": ["B", "B", "B", "Ni", "B", "Ni", "B", "Ni", "Ni", "B", "Ni", "Ni", "Ni", "B", "Ni", "Ni", "Ni", "Ni", "B", "B", "Ni", "B", "Ni", "B", "Ni", "B", "B", "B", "Ni", "Ni", "Ni", "Ni", "Ni", "Ni", "Ni", "B", "B", "B", "B", "B", "B", "Ni", "Al", "Al", "Al", "Al", "Al", "Al", "Al", "Al", "Al", "N", "N", "N", "N", "N", "N", "N", "N", "N", "Al", "Al", "Al", "Al", "Al", "Al", "Al", "Al", "Al", "N", "N", "N", "N", "N", "N", "N", "N", "N", "Al", "Al", "Al", "Al", "Al", "Al", "Al", "Al", "Al", "N", "N", "N", "N", "N", "N", "N", "N", "N", "Al", "Al", "Al", "Al", "Al", "Al", "Al", "Al", "Al", "N", "N", "N", "N", "N", "N", "N", "N", "N", "Al", "Al", "Al", "Al", "Al", "Al", "Al", "Al", "Al", "N", "N", "N", "N", "N", "N", "N", "N", "N", "Al", "Al", "Al", "Al", "Al", "Al", "Al", "Al", "Al", "N", "N", "N", "N", "N", "N", "N", "N", "N", "Al", "Al", "Al", "Al", "Al", "Al", "Al", "Al", "Al", "N", "N", "N", "N", "N", "N", "N", "N", "N", "Al", "Al", "Al", "Al", "Al", "Al", "Al", "Al", "Al", "N", "N", "N", "N", "N", "N", "N", "N", "N", "Al", "Al", "Al", "Al", "Al", "Al", "Al", "Al", "Al", "N", "N", "N", "N", "N", "N", "N", "N", "N", "B", "B", "B", "B", "B", "Ni", "Ni", "Ni", "Ni", "Ni", "Ni", "B", "B", "B", "B", "B", "Ni", "B", "Ni", "Ni", "B", "Ni", "Ni", "Ni", "Ni", "Ni", "Ni", "Ni", "Ni", "Ni", "B", "B", "B", "B", "B", "Ni", "B", "Ni", "B", "B", "B", "B", "B", "B", "B", "B", "Ni", "Ni", "Ni", "Ni", "Ni", "Ni", "Ni", "B", "B", "B", "B", "B", "B", "B", "Ni", "Ni", "Ni", "Ni", "Ni", "Ni", "Ni", "B", "B", "B", "B", "B", "B", "B", "Ni", "Ni", "Ni", "Ni", "Ni", "Ni", "Ni", "B", "B", "B", "B", "B", "B", "B", "Ni", "Ni", "Ni", "Ni", "Ni", "Ni", "Ni"], "cartesian_positions_angstrom": [[2.311, 2.804, -15.498], [-0.581, 5.504, -15.499], [0.541, 8.176, -15.49], [1.402, 4.719, -15.52], [4.514, 8.169, -15.488], [2.508, 7.398, -15.504], [3.432, 5.474, -15.474], [-0.355, 10.115, -15.488], [-2.607, 4.74, -15.487], [1.664, 10.891, -15.452], [-1.489, 7.406, -15.455], [0.265, 2.025, -15.452], [5.394, 4.72, -15.419], [-3.485, 8.187, -15.379], [-2.338, 9.353, -14.102], [-0.63, 4.005, -14.08], [0.564, 6.593, -14.076], [1.629, 9.318, -14.037], [1.349, 3.197, -14.018], [3.572, 8.559, -14.004], [3.364, 3.898, -13.995], [2.492, 5.836, -13.992], [4.496, 6.632, -13.975], [-0.361, 8.526, -13.975], [-3.487, 6.676, -13.958], [-1.507, 5.894, -13.952], [0.714, 11.233, -13.947], [0.356, 0.508, -13.708], [0.183, 2.256, -12.694], [-2.583, 4.755, -12.655], [-0.326, 10.064, -12.636], [5.363, 4.686, -12.646], [2.553, 7.384, -12.642], [1.449, 4.655, -12.618], [-1.205, 7.36, -12.604], [-0.476, 5.431, -12.535], [4.496, 8.23, -12.538], [2.258, 2.63, -12.522], [3.431, 5.441, -12.526], [0.672, 8.131, -12.507], [1.683, 10.819, -12.469], [-3.007, 8.755, -11.866], [-0.004, 5.36, -10.318], [1.563, 2.736, -10.304], [4.643, 8.087, -10.315], [3.104, 5.395, -10.309], [1.549, 8.051, -10.298], [3.083, 10.753, -10.269], [0.021, 10.761, -10.242], [6.15, 5.363, -10.225], [-1.469, 8.022, -10.175], [-3.094, 8.957, -9.748], [-0.005, 3.578, -9.684], [1.534, 6.266, -9.68], [3.124, 3.599, -9.676], [3.084, 8.965, -9.67], [4.642, 6.305, -9.667], [-1.556, 6.238, -9.642], [0.031, 8.977, -9.627], [1.555, 11.66, -9.626], [-3.103, 8.966, -7.763], [-0.005, 3.587, -7.77], [1.547, 6.272, -7.765], [3.11, 3.595, -7.76], [3.1, 8.962, -7.757], [4.646, 6.292, -7.756], [-1.552, 6.253, -7.735], [0.017, 8.97, -7.723], [1.556, 11.656, -7.723], [1.555, 2.684, -7.201], [-1.556, 8.067, -7.195], [0.002, 0.014, -7.192], [3.103, 5.382, -7.177], [-1.554, 2.697, -7.174], [0.005, 5.372, -7.168], [1.556, 8.06, -7.163], [-0.002, 10.765, -7.163], [3.102, 10.752, -7.16], [-3.105, 5.376, -5.259], [-1.554, 8.068, -5.271], [-0.003, 10.762, -5.259], [-1.552, 2.692, -5.269], [0.004, 5.376, -5.265], [1.557, 8.064, -5.261], [0.0, 0.006, -5.27], [1.553, 2.69, -5.277], [3.105, 5.381, -5.269], [1.552, 11.66, -4.688], [-3.105, 8.967, -4.691], [3.101, 3.587, -4.686], [3.106, 8.964, -4.68], [-1.552, 6.276, -4.687], [-0.001, 8.964, -4.689], [4.659, 6.276, -4.688], [0.003, 3.583, -4.686], [1.553, 6.273, -4.68], [1.553, 11.656, -2.781], [-3.106, 8.966, -2.781], [3.106, 3.586, -2.781], [3.106, 8.966, -2.781], [-1.553, 6.276, -2.781], [0.0, 8.966, -2.781], [4.659, 6.276, -2.781], [0.0, 3.586, -2.781], [1.553, 6.276, -2.781], [-3.106, 5.38, -2.193], [-1.553, 8.069, -2.193], [0.0, 10.759, -2.193], [-1.553, 2.69, -2.193], [0.0, 5.38, -2.193], [1.553, 8.069, -2.193], [0.0, 0.0, -2.193], [1.553, 2.69, -2.193], [3.106, 5.38, -2.193], [-3.106, 5.38, -0.294], [-1.553, 8.069, -0.294], [0.0, 10.759, -0.294], [-1.553, 2.69, -0.294], [0.0, 5.38, -0.294], [1.553, 8.069, -0.294], [0.0, 0.0, -0.294], [1.553, 2.69, -0.294], [3.106, 5.38, -0.294], [1.553, 11.656, 0.294], [-3.106, 8.966, 0.294], [3.106, 3.586, 0.294], [3.106, 8.966, 0.294], [-1.553, 6.276, 0.294], [0.0, 8.966, 0.294], [4.659, 6.276, 0.294], [0.0, 3.586, 0.294], [1.553, 6.276, 0.294], [1.553, 11.656, 2.193], [-3.106, 8.966, 2.193], [3.106, 3.586, 2.193], [3.106, 8.966, 2.193], [-1.553, 6.276, 2.193], [0.0, 8.966, 2.193], [4.659, 6.276, 2.193], [0.0, 3.586, 2.193], [1.553, 6.276, 2.193], [-3.106, 5.38, 2.781], [-1.553, 8.069, 2.781], [0.0, 10.759, 2.781], [-1.553, 2.69, 2.781], [0.0, 5.38, 2.781], [1.553, 8.069, 2.781], [0.0, 0.0, 2.781], [1.553, 2.69, 2.781], [3.106, 5.38, 2.781], [-3.105, 5.377, 4.675], [-1.55, 8.07, 4.674], [0.001, 10.758, 4.676], [-1.554, 2.692, 4.662], [-0.003, 5.381, 4.668], [1.55, 8.066, 4.676], [0.007, -0.002, 4.676], [1.556, 2.693, 4.679], [3.106, 5.381, 4.668], [1.556, 11.651, 5.277], [-3.098, 8.967, 5.28], [3.109, 3.596, 5.278], [3.108, 8.957, 5.283], [-1.55, 6.274, 5.286], [0.001, 8.962, 5.286], [4.657, 6.283, 5.267], [-0.01, 3.592, 5.28], [1.548, 6.268, 5.289], [4.665, 6.282, 7.139], [-0.007, 3.594, 7.159], [3.103, 8.948, 7.164], [1.55, 6.269, 7.173], [-1.558, 6.282, 7.171], [3.118, 3.599, 7.169], [-3.091, 8.972, 7.172], [1.543, 11.644, 7.167], [-0.006, 8.969, 7.182], [6.204, 5.388, 7.724], [1.542, 2.719, 7.733], [-0.007, 10.758, 7.774], [-3.095, 5.353, 7.768], [1.554, 8.049, 7.783], [3.122, 5.413, 7.795], [-1.542, 8.055, 7.809], [-0.014, 5.38, 7.834], [4.664, 8.062, 7.82], [-4.572, 8.035, 9.588], [1.61, 2.697, 9.604], [3.041, 10.741, 9.634], [1.488, 8.054, 9.654], [3.153, 5.34, 9.669], [-0.05, 5.382, 9.705], [4.675, 8.026, 9.683], [-0.011, 10.769, 9.71], [-1.535, 8.13, 9.734], [-3.097, 9.008, 10.115], [1.558, 11.661, 10.147], [3.098, 3.607, 10.198], [0.028, 8.977, 10.263], [1.526, 6.235, 10.294], [3.079, 8.905, 10.275], [-0.024, 3.587, 10.342], [-1.628, 6.274, 10.34], [4.745, 6.251, 10.386], [1.766, 6.0, 11.715], [-2.023, 6.228, 11.752], [0.442, 3.358, 11.763], [5.435, 5.977, 11.768], [2.801, 8.793, 11.752], [1.207, 1.339, 11.987], [2.474, 3.976, 12.026], [1.906, 12.142, 12.035], [0.76, 9.369, 12.061], [3.668, 6.781, 12.17], [-1.405, 4.102, 12.188], [0.75, 10.984, 13.214], [2.557, 5.562, 13.257], [-0.318, 8.279, 13.268], [1.42, 2.88, 13.266], [0.268, 0.215, 13.284], [0.604, 4.911, 13.31], [-1.398, 5.703, 13.282], [1.603, 7.43, 13.293], [-2.264, 7.542, 13.341], [3.628, 8.348, 13.318], [2.736, 10.217, 13.338], [-0.568, 2.152, 13.428], [4.538, 4.805, 13.422], [-1.216, 10.162, 13.45], [1.87, 12.1, 14.755], [1.408, 1.333, 14.782], [0.773, 9.4, 14.769], [2.52, 4.044, 14.786], [-0.32, 6.757, 14.781], [-2.354, 5.987, 14.778], [-1.273, 8.659, 14.777], [-0.168, 11.325, 14.762], [1.638, 5.982, 14.788], [0.524, 3.292, 14.799], [-1.434, 4.089, 14.824], [2.739, 8.678, 14.803], [3.633, 6.757, 14.834], [5.6, 5.959, 14.817], [2.572, 5.597, 16.267], [3.687, 8.299, 16.277], [-1.423, 5.605, 16.271], [0.794, 10.963, 16.245], [-0.312, 8.287, 16.261], [-4.31, 8.271, 16.266], [1.463, 2.905, 16.267], [4.535, 4.815, 16.261], [-0.559, 2.148, 16.268], [0.554, 4.84, 16.269], [2.757, 10.213, 16.257], [1.656, 7.528, 16.271], [-2.344, 7.512, 16.254], [-1.233, 10.203, 16.262], [1.642, 5.975, 17.747], [2.751, 8.671, 17.753], [-2.352, 5.975, 17.752], [-0.137, 11.344, 17.734], [-1.249, 8.657, 17.741], [5.629, 5.966, 17.742], [0.53, 3.281, 17.746], [-0.33, 6.74, 17.744], [0.781, 9.426, 17.747], [1.888, 12.11, 17.743], [2.554, 4.045, 17.746], [1.441, 1.348, 17.744], [3.666, 6.743, 17.75], [-1.435, 4.057, 17.756], [2.576, 5.598, 19.222], [3.686, 8.294, 19.234], [-1.423, 5.6, 19.246], [0.801, 10.972, 19.215], [-0.312, 8.272, 19.223], [-4.304, 8.279, 19.22], [1.463, 2.904, 19.22], [4.544, 4.827, 19.215], [-0.562, 2.144, 19.224], [0.546, 4.835, 19.23], [2.772, 10.213, 19.231], [1.659, 7.519, 19.229], [-2.338, 7.508, 19.234], [-1.229, 10.2, 19.216], [1.642, 5.971, 20.7], [2.758, 8.676, 20.716], [-2.353, 5.966, 20.75], [-0.125, 11.344, 20.687], [-1.251, 8.65, 20.692], [5.629, 5.967, 20.69], [0.524, 3.288, 20.695], [-0.334, 6.726, 20.731], [0.792, 9.426, 20.698], [1.897, 12.1, 20.718], [2.559, 4.046, 20.688], [1.439, 1.35, 20.698], [3.671, 6.743, 20.704], [-1.44, 4.063, 20.73]]}, "structure_relaxed_in_r2scan": {"lattice_angstrom": [[6.212, 5.38, 0.0], [-4.659, 8.069, 0.0], [1.958, -2.595, 37.632]], "species": ["B", "B", "B", "Ni", "B", "Ni", "B", "Ni", "Ni", "B", "Ni", "Ni", "Ni", "B", "Ni", "Ni", "Ni", "Ni", "B", "B", "Ni", "B", "Ni", "B", "Ni", "B", "B", "B", "Ni", "Ni", "Ni", "Ni", "Ni", "Ni", "Ni", "B", "B", "B", "B", "B", "B", "Ni", "Al", "Al", "Al", "Al", "Al", "Al", "Al", "Al", "Al", "N", "N", "N", "N", "N", "N", "N", "N", "N", "Al", "Al", "Al", "Al", "Al", "Al", "Al", "Al", "Al", "N", "N", "N", "N", "N", "N", "N", "N", "N", "Al", "Al", "Al", "Al", "Al", "Al", "Al", "Al", "Al", "N", "N", "N", "N", "N", "N", "N", "N", "N", "Al", "Al", "Al", "Al", "Al", "Al", "Al", "Al", "Al", "N", "N", "N", "N", "N", "N", "N", "N", "N", "Al", "Al", "Al", "Al", "Al", "Al", "Al", "Al", "Al", "N", "N", "N", "N", "N", "N", "N", "N", "N", "Al", "Al", "Al", "Al", "Al", "Al", "Al", "Al", "Al", "N", "N", "N", "N", "N", "N", "N", "N", "N", "Al", "Al", "Al", "Al", "Al", "Al", "Al", "Al", "Al", "N", "N", "N", "N", "N", "N", "N", "N", "N", "Al", "Al", "Al", "Al", "Al", "Al", "Al", "Al", "Al", "N", "N", "N", "N", "N", "N", "N", "N", "N", "Al", "Al", "Al", "Al", "Al", "Al", "Al", "Al", "Al", "N", "N", "N", "N", "N", "N", "N", "N", "N", "B", "B", "B", "B", "B", "Ni", "Ni", "Ni", "Ni", "Ni", "Ni", "B", "B", "B", "B", "B", "Ni", "B", "Ni", "Ni", "B", "Ni", "Ni", "Ni", "Ni", "Ni", "Ni", "Ni", "Ni", "Ni", "B", "B", "B", "B", "B", "Ni", "B", "Ni", "B", "B", "B", "B", "B", "B", "B", "B", "Ni", "Ni", "Ni", "Ni", "Ni", "Ni", "Ni", "B", "B", "B", "B", "B", "B", "B", "Ni", "Ni", "Ni", "Ni", "Ni", "Ni", "Ni", "B", "B", "B", "B", "B", "B", "B", "Ni", "Ni", "Ni", "Ni", "Ni", "Ni", "Ni", "B", "B", "B", "B", "B", "B", "B", "Ni", "Ni", "Ni", "Ni", "Ni", "Ni", "Ni"], "cartesian_positions_angstrom": [[2.365, 2.814, -15.493], [-0.526, 5.521, -15.504], [0.603, 8.187, -15.497], [1.442, 4.731, -15.509], [4.562, 8.188, -15.483], [2.548, 7.419, -15.493], [3.48, 5.489, -15.471], [-0.305, 10.125, -15.486], [-2.563, 4.763, -15.475], [1.722, 10.909, -15.448], [-1.447, 7.432, -15.457], [0.315, 2.045, -15.442], [5.442, 4.73, -15.422], [-3.434, 8.206, -15.387], [-2.273, 9.362, -14.086], [-0.585, 4.021, -14.082], [0.612, 6.618, -14.073], [1.679, 9.336, -14.029], [1.409, 3.197, -14.02], [3.631, 8.567, -13.994], [3.437, 3.918, -14.01], [2.558, 5.844, -13.976], [4.56, 6.639, -13.985], [-0.297, 8.536, -13.986], [-3.436, 6.699, -13.953], [-1.441, 5.905, -13.964], [0.779, 11.245, -13.934], [0.392, 0.53, -13.713], [0.218, 2.302, -12.688], [-2.543, 4.79, -12.676], [-0.305, 10.069, -12.649], [5.404, 4.695, -12.631], [2.585, 7.407, -12.671], [1.469, 4.654, -12.656], [-1.185, 7.386, -12.629], [-0.418, 5.469, -12.534], [4.524, 8.239, -12.52], [2.302, 2.63, -12.529], [3.465, 5.458, -12.505], [0.71, 8.146, -12.496], [1.736, 10.829, -12.456], [-3.088, 8.686, -11.896], [-0.012, 5.366, -10.332], [1.562, 2.73, -10.317], [4.645, 8.083, -10.324], [3.114, 5.398, -10.328], [1.541, 8.049, -10.31], [3.069, 10.746, -10.289], [0.017, 10.758, -10.257], [6.13, 5.361, -10.221], [-1.475, 8.022, -10.197], [-3.096, 8.95, -9.747], [-0.002, 3.582, -9.684], [1.535, 6.262, -9.682], [3.12, 3.597, -9.677], [3.08, 8.959, -9.666], [4.638, 6.31, -9.643], [-1.569, 6.238, -9.642], [0.02, 8.974, -9.616], [1.546, 11.659, -9.614], [-3.108, 8.961, -7.786], [-0.008, 3.585, -7.786], [1.543, 6.27, -7.784], [3.106, 3.593, -7.777], [3.093, 8.96, -7.771], [4.641, 6.293, -7.758], [-1.56, 6.253, -7.75], [0.009, 8.968, -7.731], [1.549, 11.653, -7.729], [1.551, 2.681, -7.198], [-1.563, 8.064, -7.183], [-0.002, 0.012, -7.182], [3.097, 5.38, -7.17], [-1.559, 2.7, -7.166], [-0.001, 5.372, -7.167], [1.551, 8.058, -7.158], [-0.01, 10.764, -7.154], [3.097, 10.75, -7.154], [-3.109, 5.374, -5.263], [-1.559, 8.067, -5.275], [-0.008, 10.761, -5.263], [-1.556, 2.694, -5.273], [0.0, 5.376, -5.273], [1.553, 8.063, -5.267], [-0.002, 0.006, -5.275], [1.549, 2.687, -5.286], [3.1, 5.379, -5.274], [1.55, 11.66, -4.68], [-3.108, 8.967, -4.682], [3.098, 3.586, -4.679], [3.103, 8.964, -4.672], [-1.554, 6.275, -4.68], [-0.004, 8.964, -4.681], [4.656, 6.276, -4.682], [0.001, 3.583, -4.68], [1.55, 6.273, -4.674], [1.553, 11.656, -2.781], [-3.106, 8.966, -2.781], [3.106, 3.586, -2.781], [3.106, 8.966, -2.781], [-1.553, 6.276, -2.781], [0.0, 8.966, -2.781], [4.659, 6.276, -2.781], [0.0, 3.586, -2.781], [1.553, 6.276, -2.781], [-3.106, 5.38, -2.193], [-1.553, 8.069, -2.193], [0.0, 10.759, -2.193], [-1.553, 2.69, -2.193], [0.0, 5.38, -2.193], [1.553, 8.069, -2.193], [0.0, 0.0, -2.193], [1.553, 2.69, -2.193], [3.106, 5.38, -2.193], [-3.106, 5.38, -0.294], [-1.553, 8.069, -0.294], [0.0, 10.759, -0.294], [-1.553, 2.69, -0.294], [0.0, 5.38, -0.294], [1.553, 8.069, -0.294], [0.0, 0.0, -0.294], [1.553, 2.69, -0.294], [3.106, 5.38, -0.294], [1.553, 11.656, 0.294], [-3.106, 8.966, 0.294], [3.106, 3.586, 0.294], [3.106, 8.966, 0.294], [-1.553, 6.276, 0.294], [0.0, 8.966, 0.294], [4.659, 6.276, 0.294], [0.0, 3.586, 0.294], [1.553, 6.276, 0.294], [1.553, 11.656, 2.193], [-3.106, 8.966, 2.193], [3.106, 3.586, 2.193], [3.106, 8.966, 2.193], [-1.553, 6.276, 2.193], [0.0, 8.966, 2.193], [4.659, 6.276, 2.193], [0.0, 3.586, 2.193], [1.553, 6.276, 2.193], [-3.106, 5.38, 2.781], [-1.553, 8.069, 2.781], [0.0, 10.759, 2.781], [-1.553, 2.69, 2.781], [0.0, 5.38, 2.781], [1.553, 8.069, 2.781], [0.0, 0.0, 2.781], [1.553, 2.69, 2.781], [3.106, 5.38, 2.781], [-3.101, 5.376, 4.68], [-1.545, 8.069, 4.68], [0.006, 10.758, 4.684], [-1.55, 2.691, 4.667], [0.001, 5.38, 4.672], [1.553, 8.066, 4.682], [0.013, -0.002, 4.684], [1.561, 2.692, 4.688], [3.11, 5.38, 4.673], [1.564, 11.65, 5.271], [-3.091, 8.965, 5.272], [3.116, 3.597, 5.27], [3.112, 8.956, 5.276], [-1.546, 6.273, 5.276], [0.007, 8.961, 5.28], [4.663, 6.284, 5.258], [-0.006, 3.592, 5.271], [1.552, 6.268, 5.279], [4.675, 6.283, 7.142], [0.003, 3.591, 7.162], [3.114, 8.946, 7.168], [1.559, 6.268, 7.173], [-1.546, 6.278, 7.172], [3.128, 3.601, 7.175], [-3.08, 8.968, 7.18], [1.555, 11.642, 7.175], [0.004, 8.964, 7.188], [6.214, 5.385, 7.707], [1.555, 2.715, 7.705], [0.003, 10.756, 7.754], [-3.083, 5.352, 7.758], [1.565, 8.048, 7.768], [3.131, 5.416, 7.774], [-1.532, 8.048, 7.792], [-0.003, 5.378, 7.814], [4.674, 8.062, 7.804], [-4.57, 8.044, 9.587], [1.619, 2.695, 9.593], [3.048, 10.736, 9.642], [1.502, 8.054, 9.657], [3.159, 5.344, 9.668], [-0.032, 5.366, 9.705], [4.69, 8.029, 9.69], [-0.006, 10.782, 9.7], [-1.53, 8.128, 9.734], [-3.086, 9.009, 10.08], [1.568, 11.669, 10.121], [3.102, 3.609, 10.155], [0.039, 8.986, 10.23], [1.534, 6.237, 10.276], [3.086, 8.906, 10.254], [0.021, 3.564, 10.278], [-1.612, 6.264, 10.335], [4.755, 6.243, 10.35], [1.764, 6.002, 11.717], [-1.954, 6.192, 11.762], [0.412, 3.378, 11.743], [5.42, 5.964, 11.763], [2.808, 8.808, 11.75], [1.218, 1.321, 11.982], [2.473, 3.958, 12.024], [1.852, 12.155, 12.033], [0.713, 9.369, 12.056], [3.652, 6.773, 12.172], [-1.435, 4.114, 12.252], [0.715, 10.985, 13.218], [2.556, 5.553, 13.255], [-0.348, 8.276, 13.277], [1.398, 2.879, 13.252], [0.264, 0.213, 13.292], [0.593, 4.932, 13.264], [-1.405, 5.721, 13.298], [1.594, 7.44, 13.293], [-2.287, 7.534, 13.33], [3.602, 8.336, 13.319], [2.702, 10.214, 13.332], [-0.582, 2.139, 13.375], [4.52, 4.809, 13.404], [-1.247, 10.156, 13.464], [1.847, 12.097, 14.758], [1.375, 1.344, 14.777], [0.749, 9.4, 14.764], [2.49, 4.05, 14.775], [-0.337, 6.765, 14.78], [-2.382, 5.99, 14.778], [-1.307, 8.656, 14.787], [-0.198, 11.332, 14.761], [1.603, 5.983, 14.782], [0.495, 3.293, 14.779], [-1.446, 4.083, 14.819], [2.712, 8.682, 14.799], [3.617, 6.756, 14.816], [5.584, 5.962, 14.81], [2.535, 5.606, 16.257], [3.653, 8.303, 16.267], [-1.46, 5.606, 16.265], [0.759, 10.974, 16.246], [-0.34, 8.293, 16.261], [-4.342, 8.28, 16.266], [1.421, 2.916, 16.255], [4.489, 4.827, 16.252], [-0.6, 2.154, 16.267], [0.513, 4.852, 16.265], [2.708, 10.214, 16.259], [1.613, 7.532, 16.279], [-2.388, 7.528, 16.254], [-1.282, 10.215, 16.255], [1.612, 5.981, 17.736], [2.724, 8.674, 17.74], [-2.382, 5.982, 17.736], [-0.173, 11.35, 17.725], [-1.279, 8.665, 17.727], [5.597, 5.965, 17.734], [0.496, 3.291, 17.733], [-0.355, 6.744, 17.75], [0.755, 9.432, 17.742], [1.857, 12.109, 17.741], [2.525, 4.05, 17.737], [1.413, 1.355, 17.747], [3.642, 6.746, 17.738], [-1.457, 4.06, 17.747], [2.542, 5.607, 19.209], [3.655, 8.302, 19.219], [-1.46, 5.608, 19.231], [0.76, 10.981, 19.207], [-0.352, 8.287, 19.21], [-4.338, 8.286, 19.216], [1.426, 2.916, 19.21], [4.504, 4.844, 19.204], [-0.603, 2.153, 19.208], [0.506, 4.846, 19.22], [2.733, 10.217, 19.218], [1.622, 7.533, 19.217], [-2.376, 7.515, 19.219], [-1.27, 10.213, 19.206], [1.605, 5.976, 20.682], [2.725, 8.683, 20.699], [-2.381, 5.976, 20.73], [-0.163, 11.349, 20.678], [-1.285, 8.662, 20.68], [5.596, 5.972, 20.681], [0.492, 3.294, 20.678], [-0.355, 6.742, 20.698], [0.764, 9.43, 20.675], [1.87, 12.104, 20.695], [2.537, 4.052, 20.662], [1.414, 1.357, 20.673], [3.645, 6.75, 20.686], [-1.467, 4.067, 20.698]]}}], "notes_on_the_results": {"notes": ["the search could add or remove atoms at the chemical potentials given, as if from a reservoir, and the interface energy includes what that gained; had the two crystals been their only source, with pure elements left over, the same cells would give 2.02 J/m², or less if those elements reacted in turn"]}, "run_times": ["structure search with the learned potential PET-MAD, 6 runs (125 to 299 atoms): 758 to 2,644 s each on 16 vCPUs (AMD EPYC).", "r²SCAN relaxation in our DFT code, 2 runs (260 to 299 atoms): 392 to 400 s each on 16 vCPUs (AMD EPYC, Intel Xeon).", "r²SCAN single point in our DFT code (260 atoms): 2,741 s on 16 vCPUs (AMD EPYC).", "r²SCAN single point in our DFT code (299 atoms): 230 s on 60 vCPUs (Intel Xeon)."]}